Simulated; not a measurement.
{"formula": "V4AuC2As", "space_group": "P-6m2", "property": "magnetic ground state among collinear orders", "method": {"name": "r²SCAN", "program": "dft", "known_error": "On metals of V to Ni other than oxides and halides in our tests, it told rightly whether a magnet has a net moment or is an antiferromagnet in 82 of 96, made strong magnets' net moments 14% too large on average, and gave moments to 13 of 22 that have no magnetic order. Its competing phases and elements may have used any of our builds. Put on one zero, their energies agreed within 0.13 meV per atom in nine of ten, but about one magnetic run in fifty ended in another state."}, "notes": ["The moments are spins alone, and a site's is that within a sphere whose radius is about 0.4 of its atom's shortest bond.", "A label such as V2 counts that element's sites, in the structure's order.", "The values with spin–orbit coupling rest on a further run, with no atom moved and the spins started along c. All the others leave it out.", "The polarisation is averaged over about 0.1 eV.", "Moments that are too large can reverse the polarisation's sign, as they do in iron.", "In our tests r²SCAN made most magnetic metals' net moments too large, a few by over half. A weak moment can be several times too large, and even a large one may not be real."], "caution": "Some of these results are doubtful; see the notes after them.", "values": {"magnetic_order": "ferromagnetic", "kind_of_order_is_decided_in_this_method": false, "net_moment_μB_per_formula_unit": 0.64, "magnetisation_T": 0.077, "site_moments_μB": {"V2": 0.23, "Au": 0.05}, "spin_polarisation_at_fermi_level_percent": 9, "with_spin_orbit": {"sizes_of_spin_moments_μB": {"V": {"from": 0.0, "to": 0.13}}, "net_spin_moment_μB_per_formula_unit": 0.35}, "without_it_on_the_same_k_points": {"sizes_of_spin_moments_μB": {"V": {"from": 0.0, "to": 0.18}}, "net_spin_moment_μB_per_formula_unit": 0.49}, "list_of_orders": [{"order": "parallel spins", "energy_meV_per_magnetic_atom": 0}, {"order": "no moments", "energy_meV_per_magnetic_atom": 4.7}]}, "structure": {"cell": {"a": 3.033, "c": 12.174}, "sites": [["V", "2g", 0, 0, 0.3519], ["V", "2h", "1/3", "2/3", 0.1806], ["Au", "1a", 0, 0, 0], ["C", "2i", "2/3", "1/3", 0.2624], ["As", "1d", "1/3", "2/3", 0.5]], "relaxed_in": "r²SCAN", "starting_structure": "a calculated one from the Open Quantum Materials Database"}, "ground_state": {"method": "r²SCAN", "program": "dft", "energy_above_hull_meV_per_atom": 52}, "notes_on_the_results": {"notes": ["By their coarse meshes of k-points, the list's energies can be several meV off.", "The magnetic order is undecided, since the lowest states are too close to rank with confidence. One of them has no moments, and the values are for another. DFT often gives a metal weak moments that the real one lacks, so this one's may not be real.", "No state is clearly lower than this one, of those found from nine collinear starts. The list's distances and energies, per magnetic atom, are from rougher runs with fewer k-points, on the structure relaxed from parallel spins. With the full k-points, and relaxed only where that promised a gain, the best other state lies 3.5 meV per magnetic atom higher. One rougher run, whose opposed spins are slight within the atomic spheres, ended 3.3 meV per magnetic atom above parallel spins, and isn't counted among the other states. The atoms that count as magnetic here are half of the V."]}}